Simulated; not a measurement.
{"formula": "Y2Se", "space_group": "P-3m1", "property": "optical response and colour of a metal", "method": {"name": "r²SCAN+rVV10", "program": "dft", "known_error": "In our tests on 21 metals, its reflectance near 633 nm missed the measured one by 4 percentage points in the median, but by 19 to 28 in copper, TiN and AuAl₂, and in an earlier test by 38 in VN."}, "notes": ["The spectrum is that of independent particles, without local fields or spin–orbit coupling. The free electrons' damping isn't calculated, but taken as 0.1 eV. The transitions between bands are smeared by 0.1 eV, and their lifetimes, which would smooth peaks and dips, are left out.", "A reflectance is a flat surface's at normal incidence, and the colour is that of its mirror reflection in daylight. They and ε are means over polarisations. The film is free-standing and has that mean ε, and the sunlight is AM1.5G. The sphere is far smaller than the wavelength, and a value for a range is a mean over photon energy. The dip is the lowest clear local minimum from 390 to 750 nm, and its place is only rough.", "These are the figures of the magnetic order that is given, and can change much with that order. The plasma energy and colour can be far off if the moments are false.", "The lowest plasmon is taken as the first energy at which ε₁ rises through zero with an ε₂ under 2, or under 5 if that zero is sharp. The strongest peak of energy loss can lie far higher. Over 8 eV ε₁ often grazes zero, so the plasmon can be many eV wide, and another zero could have counted. Its energy hasn't been tested against measurement.", "The remaining notes are on the crystal's structure and ground state.", "r²SCAN+rVV10 can give a metal moments that are too large, or that the real one lacks, and can choose the wrong order."], "values": {"unscreened_plasma_energy_of_free_electrons_eV": 1.62, "least_unscreened_plasma_energy_over_polarisations_eV": 1.43, "polarisation_of_plasmon_and_onset": "across c", "lowest_plasmon_eV": 11.9, "interband_onset_eV": null, "reflectance_percent": {"450 nm": 36, "550 nm": 37, "633 nm": 33, "650 nm": 33}, "permittivity_at_633_nm": {"ε1": 4.2, "ε2": 8.1}, "dip_in_reflectance": {"wavelength_nm": 650, "reflectance_percent": 33}, "interband_ε2": {"0.5 eV": 29, "0.75 eV": 28, "1 eV": 17, "1.25 eV": 17, "1.5 eV": 15, "2 eV": 8.3, "3 eV": 7.7, "5 eV": 6.8}, "colour_CIELAB": {"L*": 67, "a*": -3, "b*": 0, "C*": 3}, "sunlight_absorbed_by_an_opaque_piece_percent": 58, "daylight_through_a_10_nm_film_percent": 42, "width_of_hyperbolic_range_eV": 0.0, "absorption_of_a_small_sphere_in_water_um2_per_um3": {"400 to 700 nm": 20, "700 to 1350 nm": 8.6}, "mean_interband_ε2_from_800_to_2500_nm": 21}, "structure": {"cell": {"a": 3.847, "c": 6.484}, "sites": [["Y", "2d", "1/3", "2/3", 0.2816], ["Se", "1a", 0, 0, 0]], "relaxed_in": "r²SCAN+rVV10", "starting_structure": "a calculated one from the Alexandria database"}, "ground_state": {"method": "r²SCAN+rVV10", "program": "dft", "energy_above_hull_meV_per_atom": 0, "magnetic_order": "antiferromagnetic"}, "notes_on_the_results": {"notes": ["The free electrons' plasma energy is 1.62 eV (1.7 across c and 1.4 along c). The plasmon is given for light polarised across c, where the crystal conducts best. That polarisation's ε₁ first rises through zero at 0.32 eV, but with an ε₂ of 18 that is too damped to count as a plasmon. The lowest zero that is sharp, or has little loss, is the plasmon at 11.90 eV.", "Up to 8 eV, the mean ε₂ of the transitions between bands has local peaks of 33 at 0.6 eV, 7.3 at 5.1 eV and 5.7 at 7.4 eV. For light polarised across c, the ε₂ of the transitions between bands is already over 1 at 0.3 eV, the lowest energy that is looked at, so no onset is given. A clear window, in which it stays under 1 just above the plasmon, is looked for only where the plasmon lies under 5 eV.", "At 633 nm, depending on the polarisation, it reflects 32% across c and 36% along c, a contrast of 4 points.", "Between 0.5 and 5 eV, a small sphere of it in water absorbs with its most prominent peak at 3.57 eV, where its cross-section for each volume is 38 μm² per μm³ and ε is 0.89 + 5.7i for the polarisation that absorbs most. The sphere's plasmon needs ε₁ near −3.5 and a small ε₂.", "From 6.08 eV to 6.94 eV, ε₁ is negative for one polarisation and positive for another, and that is the widest of several such stretches. But to count as hyperbolic it has to be larger in size than ε₂ in both, and no such range is 0.05 eV wide. Within that stretch it comes nearest at 6.32 eV, where ε is −1.2 + 5.2i across c and 0.74 + 5.0i along c."]}, "run_times": {"this_property": ["r²SCAN+rVV10 single point with independent-particle optics (6 atoms, 1,445 k-points, 105 bands, k·p interpolation between the k-points, spin-polarised): 66 s on 16 vCPUs (AMD EPYC)."]}}